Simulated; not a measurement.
{"formula": "Rb2TiF6", "space_group": "P6_3mc", "property": "orbital make-up of the electronic states", "method": {"name": "r²SCAN, with Löwdin's projections of the states", "program": "our DFT code", "known_error": "In our tests on 61 crystals, our DFT code and VASP agreed within 0.05 eV on a centre and 1 point on a share nine times in ten, but another choice of orbitals often changes a share by 10 to 60% of itself, and typically moves a centre by 0.1 eV, or by 0.3 for an early metal's d and 0.7 for a metal's p."}, "notes": ["Our DFT code projects the states on free atoms' orbitals, made orthogonal by Löwdin's method, and our own script averages over energy, so counts and shares are approximate.", "A shell's centre is the mean energy of the middle 80% of its filled states, over all its element's atoms, and its marks are the means around their 10% and 90% points. Its count includes its share of the bonds, so a formally empty shell has one too.", "What a shell has below the lowest energy that is counted, as in the 2s bands of N, O and F, is left out, so its count can be short.", "Energies are from the valence-band top, and states are counted down to −12 eV, or −17 for Rb 4p. A shell may have gaps between its marks, so its centre is a mean and needn't be a level. Weight in a distant band can pull a mark far out, and the centre too.", "The shares of the highest filled and the lowest empty state are means over any states that are degenerate with them. Those within 0.3 eV can differ, since a flatter band nearby can outweigh that state.", "The rest of the states lies in shells that aren't named, such as most elements' outer s, or in no orbital, as between the atoms. Most metals' empty p shells aren't projected on, so their neighbours' counts and shares take in part of that weight.", "These states are calculated without spin–orbit coupling, which would split Rb 4p.", "The remaining notes are on the crystal's structure and ground state.", "The gap of a halide in r²SCAN is typically 25 to 35% too narrow, by our tests."], "values": {"filled_shells": {"Rb 4p": {"electrons_per_atom": 6.0, "centre_eV": -6.27, "lower_mark_eV": -6.4, "upper_mark_eV": -6.0}, "Ti 3d": {"electrons_per_atom": 1.8, "centre_eV": -2.26, "lower_mark_eV": -2.6, "upper_mark_eV": -2.0}, "F 2p": {"electrons_per_atom": 5.6, "centre_eV": -1.1, "lower_mark_eV": -2.4, "upper_mark_eV": -0.1}}, "shares_within_0.3_eV_of_the_valence_band_top_percent": {"F 2p": 99, "the rest": 1}, "shares_within_0.3_eV_of_the_conduction_band_bottom_percent": {"Ti 3d": 81, "F 2p": 16, "the rest": 3}, "shares_of_the_highest_filled_state_percent": {"F 2p": 100}, "shares_of_the_lowest_empty_state_percent": {"Ti 3d": 81, "F 2p": 15, "the rest": 4}}, "structure": {"cell": {"a": 5.999, "c": 9.617}, "sites": [["Rb", "2a", 0, 0, 0], ["Rb", "2b", "1/3", "2/3", 0.2256], ["Ti", "2b", "1/3", "2/3", 0.8399], ["F", "6c", 0.1818, 0.8182, 0.7347], ["F", "6c", 0.4787, 0.5213, 0.9556]], "relaxed_in": "r²SCAN", "starting_structure": "a calculated one from the Materials Cloud three-dimensional crystals database, as copied in the data set Massive Atomic Diversity"}, "ground_state": {"method": "r²SCAN", "program": "our DFT code", "energy_above_hull_meV_per_atom": 8, "magnetic_order": "none"}, "notes_on_the_results": {"notes": ["The highest energy at which Rb 4p holds most of the states is −6.08 eV, and the next band begins 3.40 eV above that.", "The remaining notes are on the crystal's structure and ground state.", "The crystal lies 8 meV per atom above another structure of this formula, one built by analogy with a form of Rb₂HfF₆, in space group P-3m1."]}, "run_times": {"this_property": ["Our DFT code, r²SCAN single point with density of states (18 atoms, 75 k-points, 726-point k-mesh for the density of states): 25 s on 16 vCPUs (AMD EPYC)."]}}